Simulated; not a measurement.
{"formula": "In2IrO6", "space_group": "Pnnm", "property": "relaxed structure and formation energy", "method": {"name": "r²SCAN", "program": "dft", "known_error": "On oxides and halides in our tests, it missed measured formation enthalpies by 0.07 eV per atom and volumes by 1% on average. Its competing phases and elements may have used any of our builds. Put on one zero, their energies agreed within 0.13 meV per atom in nine of ten, but about one magnetic run in fifty ended in another state."}, "notes": ["A learned potential took the relaxation's first steps, and DFT finished it. No distortion of lower symmetry was looked for, except any that an order of spins or orbitals brings, so the crystal may be unstable against one.", "The values with spin–orbit coupling rest on a further run, with no atom moved and the spins started along c. All the others leave it out.", "The hull is built from a list of measured and predicted phases of these elements, in the same method. Most of those were relaxed by a learned potential and then loosely by DFT, which in a few left the potential's cell as it was.", "In our tests the cohesive energies of 22 transition metals missed by 0.4 eV per atom on average, and a compound carries its elements' errors in proportion.", "A label such as O1 counts that element's sites, in the structure's order.", "The formation energy is relative to tetragonal In, fcc Ir and O₂ molecules.", "Our list of phases has no other structure of this formula, so none was compared.", "Its gap is called direct or indirect in the zone of the magnetic cell, which is twice as large as the crystal's primitive cell and folds its bands.", "The magnetic orders were compared without spin–orbit coupling, which is strong on Ir, and can change which is lowest.", "r²SCAN can choose the wrong magnetic order, or give one to a crystal that really has none."], "caution": "Some of these results are doubtful; see the notes after them.", "values": {"formation_energy_eV_per_atom": -1.261, "energy_above_hull_meV_per_atom": 86, "cohesive_energy_eV_per_atom": 4.48, "band_gap_eV": 0.52, "gap_is_direct": true, "least_direct_gap_eV": 0.52, "density_g_per_cm3": 7.21, "volume_Å3_per_atom": 13.26, "magnetic_order": "antiferromagnetic", "kind_of_order_is_decided_in_this_method": true, "net_moment_μB_per_formula_unit": 0.0, "formation_energy_with_spin_orbit_eV_per_atom": -1.27, "band_gap_with_spin_orbit_eV": 0.49, "dimensions_of_bonding": 3, "is_polar": false, "nearest_neighbours_Å": {"Ir–O": 1.88, "In–O": 2.1}, "neighbours": {"In": "6 O (2 at 2.10, 2 at 2.16 and 2 at 2.28 Å) [InO₆ octahedron, angles 71 to 107°]", "Ir": "6 O (2 at 1.88 and 4 at 1.95 Å) [IrO₆ octahedron, angles 85 to 95°]", "O1": "1 Ir at 1.88 Å and 2 In at 2.28 Å", "O2": "1 Ir at 1.95 Å and 2 In at 2.10 and 2.16 Å"}, "shortest_distances_of_other_pairs_Å": {"In–Ir": 3.21, "In–In": 3.52}, "lowest_mixture_of_other_formulas": [{"formula": "In2O3", "space_group": "Ia-3", "share_of_atoms": 0.556, "formation_energy_eV_per_atom": -1.851, "structure_is_from": "the Materials Project"}, {"formula": "IrO2", "space_group": "P4_2/mnm", "share_of_atoms": 0.333, "formation_energy_eV_per_atom": -0.949, "structure_is_from": "the Materials Project"}, {"formula": "O2", "space_group": "C2/m", "share_of_atoms": 0.111, "formation_energy_eV_per_atom": -0.028, "structure_is_from": "the Materials Project"}], "energy_above_that_mixture_meV_per_atom": 86}, "structure": {"cell": {"a": 5.049, "b": 5.38, "c": 8.784}, "sites": [["In", "4e", 0, 0, 0.2004], ["Ir", "2c", 0, 0.5, 0], ["O", "4g", 0.1915, 0.1994, 0], ["O", "8h", 0.2123, 0.6581, 0.1575]], "relaxed_in": "r²SCAN", "before_relaxation": {"source": "a calculated one from the Alexandria database", "space_group": "Pnnm", "cell": {"a": 5.102, "b": 5.531, "c": 8.815}, "sites": [["In", "4e", 0, 0, 0.1956], ["Ir", "2c", 0, 0.5, 0], ["O", "4g", 0.1903, 0.1919, 0], ["O", "8h", 0.2109, 0.6526, 0.1562]]}}, "notes_on_the_results": {"notes": ["Through its 6 O, In shares edges with 1 In and 2 Ir, and corners with 4 In (In–O–In 126°) and 2 Ir. Through its 6 O, Ir shares edges with 4 In, and corners with 4 In.", "Without a U, the gap in r²SCAN of a compound with moments on an open d shell can be several times too narrow."]}, "run_times": {"relaxation_and_ground_state": ["The learned potential PET-MAD, first guess at the structure, which DFT may not use (18 atoms): 17 s on 4 vCPUs (AMD EPYC).", "r²SCAN single point, 4 runs (18 atoms): from 10 s (72 k-points, light settings) to 18 s (72 k-points, spin-polarised, light settings) on 4 vCPUs (AMD EPYC), summing to 59 s.", "r²SCAN single point, 8 runs (spin-polarised): from 10 s (18 atoms, 150 k-points) to 24 s (36 atoms, 90 k-points) on 16 vCPUs (AMD EPYC), summing to 2.2 min.", "r²SCAN relaxation, 4 runs: from 12 s (18 atoms, 150 k-points, 4 steps) to 34 s (36 atoms, 36 k-points, spin-polarised, 5 steps) on 16 vCPUs (AMD EPYC), summing to 79 s.", "r²SCAN single point with band energies, 4 runs (36 atoms, spin-polarised): from 15 s (36 k-points, bands at 11 k-points) to 65 s (90 k-points, bands at 111 k-points) on 16 vCPUs (AMD EPYC), summing to 2.4 min.", "r²SCAN+SOC single point with band energies (36 atoms, 36 k-points, bands at 11 k-points): 5.3 min on 16 vCPUs (AMD EPYC).", "Together these used 3.1 vCPU-hours."]}}